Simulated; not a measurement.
{"material": "amorphous Al₆₂La₃₁Sc₇ oxide", "nominal_atomic_percent": {"Al": 24.8, "La": 12.4, "O": 60.0, "Sc": 2.8}, "how_its_cells_were_made": "The learned potential PET-MAD-S 1.6 cooled 6 melts of about 100 atoms (starting temperature 3400 to 4300 K) at 75 to 95 K/ps, with its pressure corrected to DFT's, to 45% of their starting temperature, and then to 300 K in a few ps. VASP, in r²SCAN+rVV10 without spin, then relaxed each glass's atoms and volume at 0 K. Springs kept the hot anions from pairing. So fast a quench leaves more disorder than a real glass has, and the composition may really crystallise or unmix.", "cells": 6, "density": {"method": "The volume that VASP's r²SCAN+rVV10 gave after the learned potential's quench.", "known_error": "It was 4% from the measured density (root mean square) in 45 oxide glasses and dense films.", "g_per_cm3": 4.4}, "thermal_conductivity": {"method": "Calculated by the harmonic theory of Allen and Feldman, in r²SCAN+rVV10 without spin, by our plane-wave PAW DFT code. That relaxed each cell's atoms again at its volume, to 0.003 eV/Å, and found its force constants by perturbation theory, at 500 eV and Γ. They were interpolated to 4×4×4 wavevectors, with the long-ranged forces of the Born charges. A mode's diffusivity sums its couplings to the others by the heat flux, and we gave that sum's delta function a Gaussian's standard deviation of 1.2 to 1.3 meV, which is four spacings of the lower half of the modes. The modes have Bose–Einstein statistics, and the structure is frozen at every temperature. Anharmonicity, the long free paths of sound waves, any electrons' heat and a film's interfaces are left out.", "known_error": "It usually reads low, and it failed its check on films. For about 55 bulk oxide glasses at room temperature, it gave a median 0.8 of the measured value, and 0.65 to 1.1 for eight in ten. About a quarter of those were measured as diffusivities, which we multiplied by our own heat capacities. For 19 oxide and nitride films the median was 0.8 too, but that range was 0.5 to 1.6, and it predicted the changes between one laboratory's films no better than assuming none. In–Zn and In–Ga–Zn oxides read 0.45 to 0.75, and no oxide of Hf or Zr could be checked. Other temperatures are nearly unchecked, and the cold values can be much lower still, as Si₃N₄'s was at 100 K.", "numerical_tests": "In tests on three to fourteen oxide cells each, other k-points, a higher cutoff or HSE06 moved the value at 300 K by under 2%. Twice the atoms moved Al₂O₃'s by 2%, and SiO₂'s by −1 ± 8%. VASP's force constants, with our own sum, agreed within 3% in two cells.", "cautions": ["Some of these results are doubtful; see the notes after them."], "at_300_k_w_per_m_k": 0.9, "its_standard_error_over_the_cells": 0.01, "by_cell_at_300_k_w_per_m_k": {"1": 0.878, "2": 0.906, "3": 0.908, "4": 0.844, "5": 0.927, "6": 0.936}, "thermal_diffusivity_at_300_k_mm2_per_s": 0.4, "by_temperature_w_per_m_k": {"100 K": 0.4, "150 K": 0.587, "200 K": 0.727, "250 K": 0.827, "300 K": 0.9, "400 K": 0.991, "500 K": 1.04, "600 K": 1.07}, "notes_on_the_results": {"cautions": ["In cells 1 and 5, some interpolated modes away from Γ are imaginary, and are left out."]}}, "minimum_thermal_conductivity": {"method": "Cahill and Pohl's formula, for comparison, with the speeds of sound from Voigt's averages of VASP's r²SCAN+rVV10 elastic constants. For those a learned potential proposed how the ions follow a strain.", "known_error": "For about 75 oxides and nitrides, the value at 300 K was a median 1.0 times the measured one, and 0.7 to 1.6 for eight in ten. Such cells' Young's moduli average about a fifth under the measured ones, so the speeds are probably a tenth low.", "longitudinal_and_transverse_speeds_km_per_s": [5.88, 3.09], "at_300_k_w_per_m_k": 1.0, "at_high_temperature_w_per_m_k": 1.2}, "thermodynamics": {"method": "Our harmonic sums over the same r²SCAN+rVV10 modes of our DFT code, at constant volume.", "known_error": "They weren't checked against measurements. They leave out anharmonicity, expansion, the glass transition and the configurational entropy.", "heat_capacity_j_per_g_k": {"100 K": 0.195, "150 K": 0.303, "200 K": 0.391, "250 K": 0.459, "300 K": 0.512, "400 K": 0.582, "500 K": 0.623, "600 K": 0.649}, "vibrational_entropy_at_300_k_j_per_k_and_mole_of_atoms": 17.7, "zero_point_energy_mev_per_atom": 76.8}, "vibrations": {"method": "Our sums over the same harmonic r²SCAN+rVV10 modes and Allen–Feldman diffusivities of our DFT code, with the cells pooled. A participation ratio is 1 where all atoms share a mode's energy equally.", "known_error": "They weren't checked against measurements. In four cells of various glasses, VASP's wavenumbers agreed within about 5 cm⁻¹ (root mean square). So small a cell describes the lowest band poorly, and overstates a localised mode's participation ratio.", "columns": ["per cent of the modes", "their mean diffusivity in mm²/s", "per cent of the conductivity at 300 K", "their mean participation ratio at Γ", "per cent of the infrared intensity at Γ, by the Born charges of every cell"], "by_wavenumber_per_cm": {"0 to 100": [7.6, 0.588, 15.6, 0.14, 1.4], "100 to 200": [15.2, 0.429, 21.9, 0.34, 6.9], "200 to 300": [15.8, 0.414, 20.4, 0.45, 9.8], "300 to 400": [15.0, 0.421, 17.6, 0.44, 14.3], "400 to 500": [12.2, 0.409, 12.1, 0.42, 14.1], "500 to 600": [9.1, 0.284, 5.3, 0.33, 11.5], "600 to 700": [8.5, 0.222, 3.1, 0.26, 15.3], "700 to 800": [8.9, 0.21, 2.5, 0.21, 16.0], "800 to 900": [6.1, 0.202, 1.3, 0.14, 8.1], "900 to 1000": [1.5, 0.128, 0.2, 0.05, 2.3], "1000 to 1100": [0.2, 0.016, 0.0, 0.02, 0.4]}}, "dielectric_response": {"method": "Perturbation theory in r²SCAN+rVV10 by our DFT code, on a shifted 2×2×2 mesh, with the ions' part from the harmonic modes at Γ. One soft mode can dominate that part in a cell, so these are medians over every cell.", "known_error": "These weren't themselves checked against measurements. In 356 oxide cells both constants were a median 2% above those of a method in VASP, whose static constant erred by about 25% against measured oxides. That one was 1.6 to 1.8 times too high for five of nine films with much La or Zr, and only 0.4 to 0.6 of the four highest measured constants, those of Nb₂O₅, SrTa₂O₆, LaLuO₃ and a bismuth borate.", "electronic_dielectric_constant": 3.38, "static_dielectric_constant": 14.5, "mean_born_charges_e": {"Al": 2.71, "La": 3.98, "O": -2.11, "Sc": 3.49}}, "run_times": ["r²SCAN+rVV10 relaxation, perturbation theory with a field and Allen–Feldman sums in our DFT code, 6 runs (100 atoms): 390 to 492 s each on 16 vCPUs (AMD EPYC)."]}